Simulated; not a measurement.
{"formula": "C18H24N2O4", "space_group": "P-1", "property": "refractive index and optical absorption", "method": {"name": "r²SCAN+rVV10 by independent particles, moved to HSE06's gap, without excitons, local fields, phonons or spin–orbit coupling", "program": "dft", "known_error": "In our tests on three crystals of molecules or rare-gas atoms the refractive index was 6 to 9% too high, partly because their relaxed cells are denser than the measured ones."}, "notes": ["Local fields, which are strong in a molecule or a molecular ion, would lower the index most along its bonds, and can halve the birefringence, though they hardly changed a carbonate's.", "The onsets rest on HSE06's gap, which is too narrow in such crystals, and leave out excitons, which lower a real edge and so take back much of that error, or reverse it. In our two tests, that gap lay 0.3 and 0.4 eV above the measured edge of absorption.", "Coordinates of k are in the reciprocal axes of the conventional cell.", "The remaining notes are on the crystal's structure and ground state.", "In a crystal of molecules, the gap in r²SCAN+rVV10 was typically 35 to 45% narrower than by G₀W₀ in our tests."], "structure": {"cell": {"a": 6.765, "b": 6.911, "c": 10.494, "alpha": 77.27, "beta": 72.81, "gamma": 60.89}, "sites": [["C", "2i", 0.0547, 0.4367, 0.1681], ["C", "2i", 0.0712, 0.056, 0.5035], ["C", "2i", 0.1653, 0.9738, 0.6298], ["C", "2i", 0.1909, 0.5519, 0.1714], ["C", "2i", 0.2258, 0.7052, 0.0676], ["C", "2i", 0.2856, 0.0938, 0.6522], ["C", "2i", 0.2886, 0.5087, 0.2805], ["C", "2i", 0.352, 0.8078, 0.0775], ["C", "2i", 0.412, 0.619, 0.2825], ["H", "2i", 0.0254, 0.606, 0.7307], ["H", "2i", 0.027, 0.9858, 0.719], ["H", "2i", 0.0351, 0.7633, 0.5003], ["H", "2i", 0.0807, 0.4603, 0.8876], ["H", "2i", 0.1553, 0.7469, 0.9794], ["H", "2i", 0.1691, 0.2816, 0.1201], ["H", "2i", 0.2158, 0.0243, 0.4158], ["H", "2i", 0.2659, 0.3934, 0.3653], ["H", "2i", 0.2899, 0.7973, 0.6295], ["H", "2i", 0.3792, 0.9279, 0.9977], ["H", "2i", 0.4312, 0.1081, 0.7832], ["H", "2i", 0.4867, 0.5938, 0.3669], ["O", "2i", 0.3174, 0.2411, 0.5746], ["O", "2i", 0.3531, 0.0218, 0.7675], ["N", "2i", 0.4435, 0.7673, 0.1833]], "relaxed_in": "r²SCAN+rVV10", "starting_structure": "a measured one from the Crystallography Open Database"}, "values": {"refractive_index_at_long_wavelengths": 1.66, "electronic_permittivity": 2.77, "refractive_index_at_589_nm": 1.69, "refractive_index_at_589_nm_by_polarisation": {"at 62° from a": 1.5, "at 23° from c": 1.77, "at 29° from b": 1.79}, "birefringence_at_long_wavelengths": 0.27, "birefringence_at_589_nm": 0.292, "abbe_number": 38, "onset_of_direct_absorption_at_1_per_μm_eV": 5.74, "onset_above_band_gap_eV": 0.37, "onset_of_direct_absorption_at_10_per_μm_eV": 5.91, "direct_absorption_at_589_nm_per_μm": 0, "efficiency_of_an_ideal_solar_cell_0.5_μm_thick_by_direct_absorption_percent": 0.0}, "ground_state": {"method": "r²SCAN+rVV10", "program": "dft", "energy_above_hull_meV_per_atom": 131, "magnetic_order": "none"}, "notes_on_the_results": {"notes": ["Every transition is moved up by 1.18 eV, which makes the least direct gap 5.39 eV, as in HSE06. That is also its band gap, to within 0.02 eV.", "The transition across r²SCAN+rVV10's least direct gap, at the zone-boundary point k = (0, 0.5, 0.5), is forbidden or nearly so: its Kane energy 2|p|²/m is under 0.01 eV. The first transition at that point whose mean Kane energy is 1 eV or more lies 0.54 eV higher.", "Direct absorption that is under 1 per μm, but can still matter in a thick piece, begins at the least direct gap of 5.39 eV.", "Some polarisation reaches 1 per μm at 5.64 eV, and at 5.98 eV all of them do, a spread of 0.34 eV. The first polarisation lies at 39° from c and the last at 54° from a, 86° apart.", "Up to 12 eV, the mean ε₂, smoothed by 0.1 eV, has peaks of 3.5 at 6.1 eV, 5.6 at 6.6 eV, 2.1 at 8.4 eV and 1.3 at 9.5 eV.", "The remaining notes are on the crystal's structure and ground state.", "Its volume ends 8% smaller than in the measured structure from which it began. The calculation leaves out thermal and zero-point expansion.", "The crystal's relaxation began in space group P1 with 48 atoms in the primitive cell, and ended within 0.03 Å of the higher symmetry of space group P-1."]}, "run_times": {"this_property": ["HSE06 single point with band energies (48 atoms, 18 k-points, bands at 8 k-points): 33 s on 16 vCPUs (AMD EPYC).", "r²SCAN+rVV10 single point with independent-particle optics (48 atoms, 48 k-points, 171 bands, k·p interpolation between the k-points): 48 s on 16 vCPUs (AMD EPYC).", "r²SCAN+rVV10 single point with independent-particle optics (48 atoms, 48 k-points, 1 k-point for the optics, 70 empty bands): 48 s on 16 vCPUs (AMD EPYC).", "Together these used 34 vCPU-minutes."]}}